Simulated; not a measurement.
{"formula": "Zn2Si2As3P", "space_group": "C2", "property": "surface energy and band edges", "of": {"face": "(1 0 0)", "terminations": ["ZnSi, with AsP at 1.32 Å beneath it as cut", "2 As, with ZnSi at 1.38 Å beneath it as cut"]}, "method": {"name": "r²SCAN on a slab", "program": "dft"}, "notes": ["The slab's two sides differ, so its energy and stress are their means, and any pair of numbers is in the order of the terminations.", "The slab is bare and stoichiometric. A learned potential (PET-OMat) chose its cut.", "The remaining notes are on the crystal's structure and ground state.", "The gap in r²SCAN is typically 20 to 30% too narrow, by our tests."], "caution": "Some of these results are doubtful; see the notes after them.", "structure": {"cell": {"a": 12.112, "b": 5.557, "c": 5.537, "beta": 116.85}, "sites": [["Zn", "4c", 0.1212, 0, 0.8621], ["Si", "4c", 0.1232, 0.514, 0.3786], ["As", "2a", 0, 0.2726, 0], ["As", "4c", 0.2499, 0.7599, 0.2611], ["P", "2b", 0, 0.74, 0.5]], "relaxed_in": "r²SCAN", "starting_structure": "a calculated one from the Materials Project", "slab": {"atoms": 32, "thickness_A": 21.6, "surface_cell": {"a": 5.54, "b": 5.56, "gamma": 90.0}}}, "values": {"mean_surface_energy_J_per_m2": null, "ionisation_energy_eV": null, "electron_affinity_eV": null}, "ground_state": {"method": "r²SCAN", "program": "dft", "energy_above_hull_meV_per_atom": 4, "magnetic_order": "none"}, "notes_on_the_results": {"notes": ["As cut, the slab has an electric field inside, from a polar cut or from charge that passes between its sides, and it wasn't relaxed. Another termination of this face needn't have one. Such a field tilts a slab's levels, and makes its energy depend on its thickness. So its figures are unreliable, and none is given as a value.", "The cut breaks 6.5 Si–As (2.36 Å) and 6.5 Zn–As (2.44 to 2.45 Å) bonds per nm², for the two new faces together."], "on_the_method": {"known_error": "None applies, since it gives no value."}}, "run_times": {"this_property": ["The learned potential PET-OMat, first guess at the structure, which DFT may not use (8 atoms): 10 s on 4 vCPUs (Intel Xeon).", "The learned potential PET-OMat, screening and relaxations of candidate slabs, 3 runs (at most 128 atoms): from 73 s (1 face) to 4.6 min (15 faces) on 16 vCPUs (AMD EPYC), summing to 7.2 min.", "r²SCAN single point, 24 runs: from 17 s (24 atoms, 12 k-points, cell with vacuum) to 6.1 min (80 atoms, 54 k-points, cell with vacuum) on 16 vCPUs (AMD EPYC), summing to 37 min.", "r²SCAN single point, 6 runs: from 13 s (8 atoms, 84 k-points) to 22 s (24 atoms, 4 k-points, cell with vacuum) on 4 vCPUs (AMD EPYC), summing to 1.8 min.", "r²SCAN relaxation in a fixed cell, 9 runs (cell with vacuum): from 23 s (24 atoms, 9 k-points, 5 steps) to 6.1 min (80 atoms, 24 k-points, 6 steps) on 16 vCPUs (AMD EPYC), summing to 14 min.", "r²SCAN single point with band energies, 3 runs (cell with vacuum): from 51 s (40 atoms, 12 k-points, bands at 20 k-points) to 2.4 min (64 atoms, 18 k-points, bands at 18 k-points) on 16 vCPUs (AMD EPYC), summing to 4.2 min.", "r²SCAN single point with band energies, 2 runs (8 atoms, bands at 1 k-point): 10 s (50 k-points) and 13 s (5×5×5 k-mesh) on 4 vCPUs (AMD EPYC).", "HSE06 single point with band energies (8 atoms, 5×5×5 k-mesh, bands at 3 k-points): 41 s on 16 vCPUs (AMD EPYC).", "HSE06 single point, 4 runs (cell with vacuum): from 2.4 min (24 atoms, 4 k-points) to 70 min (48 atoms, 8 k-points) on 16 vCPUs (AMD EPYC), summing to 91 min.", "Together these used 41 vCPU-hours.", "These runs were for 6 cuts of its faces together."]}}